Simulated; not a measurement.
{"formula": "AgP2Se6", "space_group": "C2/c", "property": "band gap", "method": {"name": "HSE06, without phonons or spin–orbit coupling", "program": "dft", "known_error": "In our tests HSE06 closed several narrow gaps, of up to 0.3 eV, and an optical one of 0.75 eV. A zero can also be false where the real crystal has a lower symmetry."}, "notes": ["The calculation keeps the crystal's symmetry, so it could miss a gap that needs orbitals or charges to order, or atoms to pair."], "structure": {"cell": {"a": 12.821, "b": 13.373, "c": 5.966, "beta": 116.72}, "sites": [["Ag", "4e", 0, 0.2229, 0.25], ["P", "8f", 0.2188, 0.4214, 0.2725], ["Se", "8f", 0.0942, 0.0824, 0.6087], ["Se", "8f", 0.1369, 0.2869, 0.0704], ["Se", "8f", 0.1485, 0.4307, 0.5619]], "relaxed_in": "r²SCAN+rVV10", "starting_structure": "a calculated one from the Alexandria database"}, "values": {"band_gap_eV": 0.0}, "ground_state": {"method": "r²SCAN+rVV10", "program": "dft", "energy_above_hull_meV_per_atom": 77, "band_gap_eV": 0.0, "magnetic_order": "none"}, "run_times": {"this_property": ["HSE06 single point with band energies (18 atoms, 36 k-points, bands at 11 k-points): 1.9 min on 32 vCPUs (Intel Xeon).", "HSE06 single point (18 atoms, 36 k-points): 55 s on 32 vCPUs (Intel Xeon).", "Together these used 90 vCPU-minutes."]}}